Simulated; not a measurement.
{"formula": "CsAuF6", "space_group": "R-3", "property": "Seebeck coefficient against doping and temperature", "of": {"carriers": "holes"}, "method": {"name": "Boltzmann equation at a constant relaxation time, on r²SCAN's bands with spin–orbit coupling", "program": "The DFT code and BoltzTraP2 26.3.1", "known_error": "In our only tests with gaps over 1 eV in r²SCAN, on three oxides and TiCoSb, whose gaps reach 2.2 eV, it fell short of all 14 measured coefficients, typically by a third."}, "notes": ["BoltzTraP2 interpolated the bands from 50 k-points that symmetry leaves distinct, and misses further points near the edges by about 1 meV.", "Each mass is that of one parabolic band with as many holes and the same conductivity or Seebeck coefficient.", "The values without an axis are for grains of all orientations side by side.", "While one sign of carrier conducts, the coefficient depends on how the relaxation time changes with energy, and not on its length. The second set of values has scattering in proportion to the density of states, which in doped crystals missed measurements by more, nearly always falling short, and sometimes had the wrong sign.", "Doping only moves the Fermi level in the static crystal's bands, which is crude at 10²¹ per cm³. Phonon drag and polarons are left out, and whether the crystal can be so doped or so heated isn't calculated.", "The remaining notes are on the crystal's structure and ground state.", "In our tests on compounds of Rh, Ir, Pd, Pt or Au with oxygen or a halogen, the gap in r²SCAN was typically 30 to 50% narrower than HSE06's, which may itself be too wide.", "With spin–orbit coupling a gap in r²SCAN is usually too narrow, so it needn't be nearer the real one than the gap without."], "caution": "Some of these results are doubtful; see the notes after them.", "structure": {"cell": {"a": 7.864, "c": 7.968}, "sites": [["Cs", "3a", 0, 0, 0], ["Au", "3b", 0, 0, 0.5], ["F", "18f", 0.0496, 0.2165, 0.6411]], "relaxed_in": "r²SCAN", "starting_structure": "a calculated one from the Materials Cloud three-dimensional crystals database, as copied in the data set Massive Atomic Diversity"}, "values": {"net_doping_per_cm3": [1e+18, 1e+19, 1e+20, 1e+21], "seebeck_coefficient_microvolt_per_K": {"300 K": [770, 572, 375, 186], "600 K": [818, 619, 421, 220], "900 K": [834, 636, 437, 236]}, "seebeck_coefficient_with_scattering_by_density_of_states_microvolt_per_K": {"300 K": [699, 501, 304, 123], "600 K": [795, 596, 398, 204], "900 K": [830, 631, 433, 235]}, "seebeck_coefficient_by_axis_microvolt_per_K": {"a": {"300 K": [759, 560, 363, 174], "600 K": [809, 611, 412, 212], "900 K": [828, 629, 430, 229]}, "c": {"300 K": [790, 592, 395, 206], "600 K": [829, 631, 432, 232], "900 K": [843, 644, 446, 244]}}, "conductivity_over_relaxation_time_1e18_per_ohm_m_s": {"300 K": [0.0014, 0.014, 0.13, 1.1], "600 K": [0.0007, 0.007, 0.069, 0.64], "900 K": [0.00049, 0.0049, 0.048, 0.45]}, "conductivity_over_relaxation_time_by_axis_1e18_per_ohm_m_s": {"a": {"300 K": [0.0013, 0.013, 0.13, 1.1], "600 K": [0.00061, 0.0061, 0.061, 0.55], "900 K": [0.00041, 0.0041, 0.041, 0.38]}, "c": {"300 K": [0.0015, 0.015, 0.15, 1.3], "600 K": [0.00087, 0.0087, 0.086, 0.81], "900 K": [0.00063, 0.0063, 0.063, 0.6]}}, "fermi_level_below_the_valence_band_top_eV": {"300 K": [-0.18, -0.12, -0.06, 0.01], "600 K": [-0.42, -0.3, -0.18, -0.06], "900 K": [-0.66, -0.48, -0.3, -0.12]}, "conductivity_mass_in_electron_masses": {"300 K": [21, 21, 21, 25], "600 K": [40, 40, 41, 44], "900 K": [58, 58, 58, 62]}, "seebeck_mass_in_electron_masses": {"300 K": [8.5, 8.5, 8.5, 8.5], "600 K": [6.1, 6.2, 6.1, 5.7], "900 K": [4.7, 4.7, 4.6, 4.3]}, "highest_power_factor_over_relaxation_time_1e10_W_per_m_K2_s": {"300 K": 3.9, "600 K": 3.1, "900 K": 2.5}, "doping_at_that_power_factor_per_cm3": {"300 K": 1e+21, "600 K": 1e+21, "900 K": 1e+21}, "seebeck_coefficient_at_that_power_factor_microvolt_per_K": {"300 K": 186, "600 K": 220, "900 K": 236}, "gap_of_these_bands_eV": 2.81}, "ground_state": {"method": "r²SCAN", "program": "dft", "energy_above_hull_meV_per_atom": 0, "magnetic_order": "none"}, "notes_on_the_results": {"notes": ["The holes are so heavy that they may hop rather than move in bands, which the calculation assumes.", "The bands have a gap of 2.81 eV, against a gap of 2.94 eV without spin–orbit coupling.", "Within 0.3 eV of their top, the valence bands have maxima at the zone-boundary point k = (0, 1, 0.5) (one valley). Here k is in the reciprocal axes of the conventional cell. Valleys with a barrier of under 15 meV between them count as one.", "The highest power factor is sought among the dopings of 10¹⁷ to 10²¹ per cm³ that give the coefficient the carriers' own sign, and leave the Fermi level within 0.5 eV of the gap. At 300, 600 and 900 K it is still rising at one of those limits."]}, "run_times": {"this_property": ["r²SCAN+SOC single point with band energies, 2 runs (8 atoms, 81 k-points): 6 s (bands at 40 k-points) and 9 s (bands at 50 k-points) on 16 vCPUs (AMD EPYC).", "BoltzTraP2, band interpolation and Boltzmann transport (8 atoms, 8 bands, 50 irreducible k-points): 5 s on 4 vCPUs (Intel Xeon).", "BoltzTraP2, band interpolation and search for valleys (8 atoms, 8 bands, 50 irreducible k-points): 2 s on 4 vCPUs (Intel Xeon).", "Together these used 4.5 vCPU-minutes."]}}